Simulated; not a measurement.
{"formula": "AgTaWO6", "space_group": "R3", "property": "effective masses", "method": {"name": "r²SCAN without spin–orbit coupling or phonons, as the bare bands' conductivity masses, averaged over each edge's carriers at 300 K", "program": "The DFT code and BoltzTraP2 26.3.1", "known_error": "In our tests against HSE06 with spin–orbit coupling, r²SCAN's mean masses were 8% off for the electrons of 12 semiconductors and 13% off for the holes of nine, which were mostly too light."}, "notes": ["A carrier's mass is the harmonic mean over directions.", "The distance to the next band is the least at one k-point, among the states within 0.1 eV of the edge.", "Spin–orbit coupling on its heavy atoms can change the masses markedly.", "Values are capped at 50 mₑ. A heavier mass is only rough, and the interpolation's noise can make it far too light.", "Coordinates of k are in the reciprocal axes of the conventional cell.", "The remaining notes are on the crystal's structure and ground state.", "r²SCAN puts Cu's and Ag's filled d levels too high, so such a compound's gap is typically 0.8 to 1.5 eV too narrow, and can close.", "With spin–orbit coupling a gap in r²SCAN is usually too narrow, so it needn't be nearer the real one than the gap without."], "structure": {"cell": {"a": 5.444, "c": 13.562}, "sites": [["Ag", "3a", 0, 0, 0], ["Ta", "3a", 0, 0, 0.2574], ["W", "3a", 0, 0, 0.7561], ["O", "9b", 0.0035, 0.462, 0.4923], ["O", "9b", 0.1174, 0.777, 0.329]], "relaxed_in": "r²SCAN", "starting_structure": "a calculated one, made by putting other elements into a structure from the Materials Project or the Crystallography Open Database and relaxing it with the learned potential PET-OMat"}, "values": {"electron_mass_mₑ": 0.9, "electron_masses_by_direction_mₑ": {"in the ab plane": 0.99, "along c": 0.76}, "electron_density_of_states_mass_mₑ": 3.9, "effective_density_of_conduction_states_at_300_K_per_cm3": 1.9e+20, "conduction_bottom_at": "Γ", "distance_to_the_next_conduction_band_eV": 0.0, "hole_mass_mₑ": 2.5, "hole_masses_by_direction_mₑ": {"in the ab plane": 1.7, "along c": "over 50"}, "hole_density_of_states_mass_mₑ": 9.7, "effective_density_of_valence_states_at_300_K_per_cm3": 7.6e+20, "valence_top_at": "near k = (0.52, −0.01, 0.13)", "distance_to_the_next_valence_band_eV": 0.15}, "ground_state": {"method": "r²SCAN", "program": "dft", "energy_above_hull_meV_per_atom": 26, "magnetic_order": "none"}, "notes_on_the_results": {"notes": ["Two bands meet at the conduction bottom.", "Holes, whose edge lies at a point near k = (0.52, −0.01, 0.13): 1.67 mₑ in the ab plane and 53 along c, with a harmonic mean of 2.46. Their density-of-states mass, with all bands and valleys, is 9.71 mₑ. At the edge's own wavevector, the next band lies 0.32 eV lower. Among the states within 0.1 eV of the edge, that vertical distance falls to about 0.15 eV."]}, "run_times": {"this_property": ["r²SCAN single point with band energies, 2 runs (9 atoms, 98 k-points): 8 s (bands at 1 k-point) and 14 s (bands at 74 k-points) on 4 vCPUs (AMD EPYC).", "r²SCAN single point with band energies, 4 runs (9 atoms, 98 k-points): from 11 s (bands at 261 k-points) to 18 s (bands at 320 k-points) on 16 vCPUs (AMD EPYC), summing to 57 s.", "BoltzTraP2, band interpolation and Boltzmann transport (9 atoms, 6 bands, 595 irreducible k-points): 9 s on 4 vCPUs (Intel Xeon).", "Together these used 17 vCPU-minutes."]}}